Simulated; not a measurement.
{"formula": "Ca2CuAu", "space_group": "P2_1/m", "property": "Bader charges", "method": {"name": "r²SCAN, with Bader's analysis of the density", "program": "our DFT code", "known_error": "In our tests on over 100 crystals, our DFT code's and VASP's mean charges of an element differed by 0.01 e in the median, and by about 0.3 e at most, in perchlorates, where our DFT code's match a calculation with all the electrons."}, "notes": ["A Bader charge is not an oxidation state: in a salt it's usually smaller, and in an alloy it also counts how the atoms share the space.", "Our own script averages the atoms' charges, and gives any maximum of the density on a bond between two like atoms of a non-metal or metalloid to those atoms.", "Electrons between the atoms, as in an electride, count as an atom's unless the density has a maximum there.", "The values leave out spin–orbit coupling."], "structure": {"cell": {"a": 5.806, "b": 4.366, "c": 8.235, "beta": 110.28}, "sites": [["Ca", "2e", 0.2123, 0.25, 0.4282], ["Ca", "2e", 0.7144, 0.25, 0.9296], ["Cu", "2e", 0.65, 0.25, 0.2841], ["Au", "2e", 0.1487, 0.25, 0.7832]], "relaxed_in": "r²SCAN", "starting_structure": "a calculated one from the Alexandria database"}, "values": {"mean_charges_e": {"Ca": 1.35, "Cu": -1.01, "Au": -1.7}, "mean_basin_volumes_Å3": {"Ca": 15.5, "Cu": 29.2, "Au": 37.7}}, "ground_state": {"method": "r²SCAN", "program": "our DFT code", "energy_above_hull_meV_per_atom": 20, "magnetic_order": "none"}, "run_times": {"this_property": ["Our DFT code, r²SCAN single point with Bader charges (8 atoms, 480 k-points): 8 s on 16 vCPUs (AMD EPYC)."]}}